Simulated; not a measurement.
{"material": "amorphous SiO₂/largely crystalline HfO₂ with an oxide layer of 50% Ho and 50% Lu", "family": "dipole layers between amorphous silica and largely crystalline hafnia", "design": {"dopant": "Lu", "codopant": "Ho", "share": 50}, "added_cations_1e14_per_cm2": {"Ho": 3.63, "Lu": 3.63}, "method": "Learned potentials made this structure. NEP89 quenched the two films, and PET-MAD relaxed them, and then, with every mass set to 25 u, melted the middle of the stack at 5000 K, held it at 3200 K for 4.5 ps, cooled it to 1400 K in 9 ps and then to 100 K, and relaxed it. r²SCAN in our DFT code at 500 eV (PAW, Γ point, dipole correction) then relaxed it for up to 12 steps, towards 0.12 eV/Å. Atoms tagged 0 stayed where the potentials put them, and those tagged 2 moved as one body. The undoped stacks' and crystalline oxides' values were calculated beforehand in our DFT code, with the same PAW files. A threshold shift is the vacuum step of a blank, which is the same stack with a layer of HfO₂, less this stack's. The learned potential is poor for open 4f shells, so it melted Y in place of Ho, and only the DFT relaxation tells the two apart. There Ho is trivalent, with its 4f electrons held in the core, so their levels are left out of the gap.", "check_against_measurements": "This method missed its check: for six elements, differences between mean shifts were 0.32 V off, where 0.25 was allowed and predicting no change gives 0.44. That supports a large change's direction, and not its size. The other quantities are unchecked. No measured shift was compared for Ho. No measured shift was compared for Lu.", "limits": "There is no silicon channel, gate metal or fixed charge, and the layer was put at the interface by hand. The potentials have no explicit long-range electrostatics. PET-MAD's energies favour large dipoles more than r²SCAN's do, so it probably exaggerates differences between layers. The slab's free faces can set its gap. The melt's height is fixed by an assumed volume for each oxide, which the added thickness mostly repeats.", "note": "This is one small glass. Its step scatters from glass to glass by 0.6 to 1.2 V, depending on the layer, so only the mean of many is a prediction. A state's shares are as our DFT code divides it among the atoms, and another division would give other shares.", "caution": "Some of these results are doubtful; see the notes after them.", "zero_of_the_shifts": "The blank only adds HfO₂ to HfO₂, which should shift nothing, yet its vacuum step lies 0.26 ± 0.05 V from that of the stack with no layer, for an unknown cause. So the zero of these shifts is unsure by about that much, and those from the blank were mostly more negative than the measured ones. This layer's mean shift is negative from the blank and positive from the stack with no layer, so the calculation doesn't show which way it moves a threshold.", "threshold_shift_of_all_cells_V": {"mean": -0.219, "standard_error": 0.072, "cells": 128, "mean_from_the_stack_with_no_layer": 0.046}, "r2SCAN": {"vacuum_step_hafnia_less_silica_eV": -0.766, "slab_gap_eV": 4.247, "highest_filled_state_shares": {"O": 0.95, "Si": 0.0, "Hf": 0.04, "Lu": 0.01, "Ho": 0.0}, "lowest_empty_state_shares": {"O": 0.53, "Si": 0.03, "Hf": 0.27, "Lu": 0.08, "Ho": 0.08}, "threshold_shift_V": -0.524, "largest_force_left_eV_per_angstrom": 0.094, "dopants": {"Ho": {"effective_coordination_number": 5.39, "oxygen_bond_angstrom": 2.226, "share_of_its_oxygens_on_Si": 0.21, "share_of_its_oxygens_on_Hf": 0.74}, "Lu": {"effective_coordination_number": 5.57, "oxygen_bond_angstrom": 2.24, "share_of_its_oxygens_on_Si": 0.32, "share_of_its_oxygens_on_Hf": 0.68}}, "Si_O_Si_bridges": 46, "oxygens_on_one_Si": 5, "O_O_bonds": 0}, "structure_from_the_learned_potentials": {"cell_angstrom": [10.5, 10.5, 29.0], "elements": "O Si O Si O O O Si Si Si Si O O O O O O O Si O O O O O O O O Si Si O O O Si Si Si Si O O O O O Si O Si Si O O Si O O O Si Si Si O O Si O O O O O O O O O O Si Si O O Si O O O Hf Hf O O O O Hf Hf O O Hf O O O Hf Hf O Hf O O O O O O Hf Hf Hf O Hf Hf O O O O O O O O O Hf Hf Hf O O O O Hf Hf O O O Hf O O Hf O Hf Hf O Hf O O O O Hf O O O O O O Lu O O Ho Lu Ho Lu O O O O O O O Lu Ho Ho O", "tags": "00011100100010000111001100100010110000110000111000011111110011111011111012211122112222122111112111222211121111111112222122222211112121212212222211111111111111111111", "positions_angstrom": [[5.39, 8.342, 5.963], [2.246, 3.444, 6.047], [2.34, 6.485, 8.031], [2.442, 8.765, 11.761], [9.151, 5.226, 10.842], [6.589, 9.177, 12.541], [1.194, 2.421, 5.329], [0.856, 8.887, 6.545], [7.855, 4.502, 10.188], [4.861, 2.137, 6.661], [2.404, 6.354, 6.402], [0.125, 1.775, 7.654], [8.738, 10.021, 11.051], [1.341, 10.381, 6.108], [5.27, 7.155, 8.279], [6.27, 3.005, 6.673], [5.158, 4.375, 8.522], [3.095, 3.725, 10.147], [1.516, 1.327, 11.554], [5.772, 6.771, 12.803], [3.773, 2.955, 5.754], [7.704, 4.504, 8.557], [8.67, 10.262, 13.632], [2.387, 4.665, 13.478], [3.962, 6.274, 6.033], [1.108, 8.76, 8.143], [2.381, 8.015, 10.332], [6.443, 4.4, 7.526], [5.823, 9.786, 6.577], [7.312, 9.922, 5.988], [6.909, 0.617, 9.817], [1.628, 7.661, 5.807], [5.804, 5.182, 12.325], [6.764, 1.873, 10.806], [0.986, 2.712, 8.634], [5.941, 8.342, 9.134], [6.418, 5.698, 6.534], [5.719, 9.681, 8.205], [2.246, 10.374, 11.565], [1.52, 8.168, 12.941], [4.353, 1.982, 8.213], [0.433, 1.247, 6.151], [5.031, 0.62, 6.103], [8.786, 10.09, 6.54], [9.964, 0.658, 14.019], [5.218, 8.229, 10.543], [3.886, 8.666, 12.539], [1.553, 7.498, 9.044], [9.752, 8.802, 6.278], [9.444, 0.815, 5.689], [1.853, 4.984, 5.712], [2.733, 4.172, 11.848], [0.164, 5.187, 10.257], [5.378, 8.2, 12.144], [0.319, 1.109, 12.681], [2.434, 2.502, 12.276], [7.749, 10.256, 12.35], [5.342, 2.547, 10.562], [0.121, 3.906, 9.282], [8.699, 10.322, 8.156], [7.528, 8.424, 9.439], [6.592, 5.21, 10.895], [4.315, 4.674, 12.059], [0.293, 6.64, 9.558], [1.23, 1.738, 9.999], [2.088, 3.343, 7.646], [1.323, 5.042, 11.378], [8.045, 9.973, 9.565], [4.405, 3.188, 9.366], [7.949, 2.938, 10.615], [7.002, 1.252, 12.326], [5.295, 6.881, 6.677], [6.762, 0.718, 15.955], [7.883, 0.61, 23.667], [7.555, 9.36, 21.853], [4.791, 5.886, 19.492], [7.25, 4.0, 18.17], [0.949, 0.61, 19.949], [10.324, 0.614, 23.616], [5.026, 9.366, 21.657], [1.407, 7.684, 15.818], [2.229, 4.143, 18.206], [1.193, 4.11, 22.142], [2.632, 4.108, 23.668], [5.074, 7.614, 23.615], [9.029, 5.86, 23.242], [8.704, 2.455, 17.893], [7.883, 4.11, 23.671], [2.306, 2.36, 21.854], [9.999, 2.346, 19.531], [9.965, 8.436, 16.061], [8.477, 7.0, 16.649], [7.383, 7.701, 18.242], [6.121, 0.604, 19.98], [2.633, 0.609, 23.668], [0.771, 5.783, 17.969], [8.83, 9.317, 17.678], [6.007, 2.43, 18.004], [7.555, 2.361, 21.855], [3.778, 5.859, 23.243], [3.778, 9.358, 23.242], [6.443, 4.111, 22.143], [3.609, 9.775, 17.689], [10.184, 5.898, 19.612], [2.187, 0.679, 18.249], [2.305, 9.36, 21.854], [3.658, 4.13, 19.772], [8.933, 7.54, 19.528], [6.665, 4.428, 13.472], [3.453, 5.754, 17.883], [8.877, 4.388, 19.361], [6.173, 4.095, 19.989], [9.581, 7.516, 14.375], [0.947, 7.646, 19.971], [4.723, 2.366, 19.577], [1.192, 0.61, 22.143], [9.029, 2.36, 23.244], [10.324, 4.115, 23.612], [10.278, 2.367, 21.658], [6.345, 5.891, 18.052], [7.884, 7.61, 23.668], [1.193, 7.61, 22.14], [9.028, 9.36, 23.243], [2.633, 7.608, 23.666], [10.277, 9.369, 21.656], [10.277, 5.868, 21.657], [10.101, 9.38, 19.479], [3.72, 7.684, 19.573], [1.754, 3.921, 16.189], [4.792, 9.422, 19.517], [2.305, 5.858, 21.854], [4.752, 0.37, 16.103], [6.443, 7.61, 22.142], [3.359, 2.35, 17.952], [6.442, 0.609, 22.142], [0.919, 4.085, 19.977], [7.556, 5.859, 21.856], [10.324, 7.615, 23.613], [6.206, 7.634, 20.008], [3.778, 2.359, 23.244], [5.028, 2.365, 21.66], [5.073, 4.114, 23.615], [5.074, 0.611, 23.614], [5.027, 5.868, 21.658], [9.379, 1.969, 14.753], [2.627, 0.807, 15.706], [2.202, 7.542, 18.069], [0.773, 2.32, 17.981], [7.701, 4.073, 16.103], [10.055, 3.407, 16.231], [0.964, 6.224, 14.045], [7.455, 0.612, 18.088], [2.367, 9.353, 14.745], [6.119, 9.26, 17.936], [8.98, 0.572, 19.712], [9.945, 4.896, 14.632], [0.224, 10.128, 15.027], [4.443, 9.399, 14.996], [0.895, 9.416, 17.883], [3.567, 0.614, 19.798], [6.959, 2.465, 14.742], [8.099, 5.883, 14.753], [2.87, 2.852, 14.718], [4.872, 2.18, 14.97]]}, "structure_after_r2SCAN": {"cell_angstrom": [10.5, 10.5, 29.0], "elements": "O Si O Si O O O Si Si Si Si O O O O O O O Si O O O O O O O O Si Si O O O Si Si Si Si O O O O O Si O Si Si O O Si O O O Si Si Si O O Si O O O O O O O O O O Si Si O O Si O O O Hf Hf O O O O Hf Hf O O Hf O O O Hf Hf O Hf O O O O O O Hf Hf Hf O Hf Hf O O O O O O O O O Hf Hf Hf O O O O Hf Hf O O O Hf O O Hf O Hf Hf O Hf O O O O Hf O O O O O O Lu O O Ho Lu Ho Lu O O O O O O O Lu Ho Ho O", "tags": "00011100100010000111001100100010110000110000111000011111110011111011111012211122112222122111112111222211121111111112222122222211112121212212222211111111111111111111", "positions_angstrom": [[5.39, 8.342, 5.963], [2.246, 3.444, 6.047], [2.34, 6.485, 8.031], [2.446, 8.786, 11.702], [9.167, 5.255, 10.835], [6.613, 9.249, 12.545], [1.194, 2.421, 5.329], [0.856, 8.887, 6.545], [7.857, 4.58, 10.176], [4.861, 2.137, 6.661], [2.404, 6.354, 6.402], [0.125, 1.775, 7.654], [8.732, 10.061, 11.035], [1.341, 10.381, 6.108], [5.27, 7.155, 8.279], [6.27, 3.005, 6.673], [5.158, 4.375, 8.522], [3.064, 3.699, 10.084], [1.538, 1.389, 11.498], [5.778, 6.871, 12.784], [3.773, 2.955, 5.754], [7.704, 4.504, 8.557], [8.718, 10.343, 13.61], [2.562, 4.692, 13.377], [3.962, 6.274, 6.033], [1.108, 8.76, 8.143], [2.436, 8.068, 10.265], [6.443, 4.4, 7.526], [5.823, 9.786, 6.577], [7.312, 9.922, 5.988], [6.922, 0.685, 9.789], [1.628, 7.661, 5.807], [5.788, 5.328, 12.169], [6.756, 1.926, 10.795], [0.986, 2.712, 8.634], [5.941, 8.342, 9.134], [6.418, 5.698, 6.534], [5.719, 9.681, 8.205], [2.196, 10.402, 11.628], [1.588, 8.101, 12.855], [4.353, 1.982, 8.213], [0.433, 1.247, 6.151], [5.031, 0.62, 6.103], [8.786, 10.09, 6.54], [9.996, 0.832, 13.843], [5.224, 8.286, 10.541], [3.894, 8.796, 12.486], [1.553, 7.498, 9.044], [9.752, 8.802, 6.278], [9.444, 0.815, 5.689], [1.853, 4.984, 5.712], [2.779, 4.202, 11.762], [0.177, 5.19, 10.259], [5.386, 8.305, 12.139], [0.208, 1.288, 12.447], [2.478, 2.529, 12.234], [7.774, 10.319, 12.344], [5.317, 2.57, 10.569], [0.121, 3.906, 9.282], [8.699, 10.322, 8.156], [7.524, 8.449, 9.442], [6.621, 5.42, 10.771], [4.32, 4.866, 11.786], [0.3, 6.651, 9.568], [1.294, 1.716, 9.93], [2.088, 3.343, 7.646], [1.355, 5.04, 11.342], [8.029, 10.005, 9.561], [4.398, 3.188, 9.35], [7.9, 3.032, 10.653], [7.022, 1.31, 12.31], [5.295, 6.881, 6.677], [6.891, 0.903, 15.67], [7.919, 0.964, 23.287], [7.591, 9.714, 21.474], [4.822, 6.222, 19.129], [7.278, 4.348, 17.824], [0.991, 0.976, 19.55], [10.36, 0.969, 23.236], [5.063, 9.72, 21.278], [1.486, 7.926, 15.625], [2.221, 4.54, 17.865], [1.229, 4.464, 21.763], [2.668, 4.462, 23.289], [5.11, 7.968, 23.236], [9.065, 6.214, 22.863], [8.725, 2.773, 17.59], [7.919, 4.464, 23.291], [2.342, 2.714, 21.475], [10.068, 2.656, 19.17], [10.021, 8.664, 15.761], [8.474, 7.271, 16.308], [7.385, 8.066, 17.846], [6.147, 0.942, 19.609], [2.669, 0.963, 23.289], [0.781, 6.164, 17.634], [8.816, 9.634, 17.328], [6.047, 2.757, 17.621], [7.591, 2.715, 21.476], [3.814, 6.213, 22.864], [3.815, 9.712, 22.863], [6.479, 4.465, 21.764], [3.546, 9.902, 17.418], [10.175, 6.257, 19.252], [2.213, 0.999, 17.8], [2.341, 9.714, 21.474], [3.673, 4.47, 19.398], [8.933, 7.876, 19.139], [6.66, 4.53, 13.258], [3.476, 6.122, 17.536], [8.896, 4.754, 18.982], [6.191, 4.437, 19.615], [9.711, 7.659, 14.14], [0.954, 8.011, 19.62], [4.746, 2.727, 19.176], [1.228, 0.964, 21.763], [9.065, 2.714, 22.864], [10.36, 4.469, 23.233], [10.314, 2.721, 21.279], [6.358, 6.232, 17.689], [7.92, 7.964, 23.288], [1.229, 7.964, 21.761], [9.064, 9.714, 22.863], [2.669, 7.962, 23.287], [10.313, 9.723, 21.277], [10.313, 6.223, 21.278], [10.112, 9.715, 19.12], [3.763, 7.991, 19.328], [1.674, 4.43, 15.826], [4.802, 9.744, 19.177], [2.341, 6.212, 21.474], [4.923, 0.46, 15.896], [6.479, 7.964, 21.763], [3.359, 2.764, 17.47], [6.478, 0.963, 21.762], [0.941, 4.421, 19.596], [7.592, 6.213, 21.477], [10.36, 7.969, 23.234], [6.255, 8.024, 19.608], [3.814, 2.713, 22.865], [5.064, 2.72, 21.28], [5.109, 4.468, 23.236], [5.11, 0.965, 23.235], [5.063, 6.222, 21.279], [9.406, 2.137, 14.567], [2.709, 0.95, 15.554], [2.252, 7.934, 17.802], [0.8, 2.653, 17.567], [7.767, 4.375, 15.79], [10.015, 3.67, 15.926], [1.144, 6.191, 14.106], [7.503, 0.954, 17.8], [2.485, 9.489, 14.519], [6.073, 9.655, 17.527], [9.016, 0.902, 19.386], [9.913, 5.036, 14.256], [0.384, 10.336, 14.756], [4.585, 9.497, 14.806], [0.878, 9.763, 17.527], [3.611, 0.996, 19.323], [7.002, 2.672, 14.494], [8.147, 6.134, 14.425], [2.976, 3.015, 14.752], [4.948, 2.281, 14.748]]}, "notes_on_the_results": {"known_limit": "Where our DFT code holds a lanthanide's 4f shell in the core, it uses pslibrary's PAW files with an added f projector. That projector was set by agreement with VASP, so a repeat in VASP isn't wholly independent. "}, "run_times": ["melt and quench of 2 cells with the learned potential PET-MAD, 64 runs (164 atoms): 3,390 to 8,119 s each on 4 vCPUs (AMD EPYC).", "r²SCAN relaxation in our DFT code, 128 runs (164 atoms): 139 to 1,400 s each on 16 vCPUs (AMD EPYC, Intel Xeon).", "HSE06 single point in our DFT code, 4 runs (164 atoms): 642 to 1,086 s each on 16 vCPUs (AMD EPYC, Intel Xeon)."]}